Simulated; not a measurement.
{"formula": "CrH", "space_group": "P6_3/mmc", "property": "the elastic constants, and the bulk, shear and Young's moduli, in a hybrid", "method": {"name": "small strains in a hybrid, starting from the crystal as relaxed in HSEsol", "program": "dft", "run_in": "HSEsol", "in_general": "The crystal is strained slightly along each independent direction, in the hybrid that relaxed it and its own magnetic order. Each cell's atoms are relaxed on a coarse k-mesh, and r²SCAN's change of stress on a fine one corrects for that, except in a magnetic or correlated insulator, or where a strain nearly closes r²SCAN's gap. The moduli are Hill's means at 0 K. The DFT code relaxes the crystal and each strained cell's atoms, and gives the stresses. Our own scripts combine them and fit the constants.", "caveats": ["Those differ slightly, which adds to the error of any difference between the runs, and can by itself fail a check."]}, "structure": {"cell": {"a": 2.887, "c": 4.662}, "sites": [["Cr", "2c", "1/3", "2/3", 0.25], ["H", "2a", 0, 0, 0]], "relaxed_in": "HSEsol", "starting_structure": "a calculated one from the Alexandria database"}, "values": {"bulk_modulus_in_GPa": 100, "shear_modulus_in_GPa": 80, "Young's_modulus_in_GPa": 189}, "notes_on_the_results": {"notes": ["The DFT code strained the relaxed crystal in HSEsol. Its largest moment is 3.00 μB. Its stresses are corrected for a coarse k-mesh by runs of r²SCAN. r²SCAN has next to no gap there, so a second coarse mesh checks that correction.", "Elastic constants in GPa (atoms relaxed under strains of about 2%, x along a and y in the plane of a and b, averaged over magnetic domains): C₁₁ = 220, C₁₂ = 46.8, C₁₃ = 46.7, C₃₃ = 179, C₄₄ = 76.8.", "A polycrystal, by Hill's mean: bulk modulus 99.5 GPa, shear modulus 79.7 GPa, Young's modulus 189 GPa, Poisson's ratio 0.18.", "With 300 k-points on the coarse mesh in place of 250, the bulk and shear moduli are 101 and 76.0 GPa, and single strains' stiffnesses move by up to 2%.", "Held at HSEsol's lattice and not its own, and with its atoms relaxed, r²SCAN gives a bulk modulus of 46.3 GPa and a shear modulus of 78.3 GPa."], "on_the_method": {"caveats": ["The DFT code strained the relaxed crystal in HSEsol. Its largest moment is 3.00 μB. Its stresses are corrected for a coarse k-mesh by runs of r²SCAN.", "With 300 k-points on the coarse mesh in place of 250, the bulk and shear moduli are 101 and 76.0 GPa, and single strains' stiffnesses move by up to 2%."]}}, "run_times": {"this_calculation": ["r²SCAN relaxation in a fixed cell for the elastic constants, 7 runs (8 atoms, 5,040 k-points, spin-polarised): from 2.0 min (4 steps) to 8.2 min (5 steps) on 16 vCPUs, summing to 30 min.", "HSEsol relaxation in a fixed cell for the elastic constants, 7 runs (8 atoms, 250 k-points, spin-polarised): from 3.5 min to 7.7 min (both of those: 4 steps) on 16 vCPUs, summing to 39 min.", "r²SCAN single point for the elastic constants, 13 runs (8 atoms, spin-polarised): from 5 s (250 k-points) to 7 s (300 k-points) on 4 vCPUs (AMD EPYC), summing to 83 s.", "r²SCAN single point for the elastic constants, 7 runs (8 atoms, 5,040 k-points, spin-polarised): 55 s to 3.0 min each on 16 vCPUs, summing to 11 min.", "HSEsol single point for the elastic constants, 6 runs (8 atoms, 300 k-points, spin-polarised): 89 s to 5.6 min each on 16 vCPUs, summing to 18 min.", "Together these used 26 vCPU-hours."]}}